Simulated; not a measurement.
{"formula": "SrMg4Pt", "space_group": "Pmma", "property": "relaxed structure and formation energy", "method": {"name": "r²SCAN", "program": "our DFT code", "known_error": "On alloys and other crystals with few anions or none in our tests, it missed measured formation enthalpies by 0.05 eV per atom and volumes by 1.5% on average. Its competing phases and elements may have used any of our builds. Put on one zero, their energies agreed within 0.13 meV per atom in nine of ten, but about one magnetic run in fifty ended in another state."}, "notes": ["A learned potential took the relaxation's first steps, and DFT finished it. No distortion of lower symmetry was looked for, except any that an order of spins or orbitals brings, so the crystal may be unstable against one.", "The values with spin–orbit coupling rest on a further run, with no atom moved. All the others leave it out. In our tests on six compounds, our DFT code and VASP differed by 0.01 eV per atom on average in the coupling's effect on the formation energy.", "The hull is built from a list of measured and predicted phases of these elements, in the same method. Most of those were relaxed by a learned potential and then loosely by DFT, which in a few left the potential's cell as it was.", "In our tests the cohesive energies of 22 transition metals missed by 0.4 eV per atom on average, and a compound carries its elements' errors in proportion.", "The states at the Fermi level are averaged over about 0.1 eV.", "A label such as Mg1 counts that element's sites, in the structure's order.", "The formation energy is relative to fcc Sr (ferromagnetic in r²SCAN, unlike the real metal; the moments lower that metal by about 8 meV per Sr atom), hcp Mg and fcc Pt.", "Our list of phases has no other structure of this formula, so none was compared."], "values": {"formation_energy_eV_per_atom": -0.447, "energy_above_hull_meV_per_atom": 8, "cohesive_energy_eV_per_atom": 2.83, "band_gap_eV": 0.0, "states_at_fermi_level_per_eV_per_atom": 0.52, "unenhanced_sommerfeld_coefficient_mJ_per_K2_per_mol_of_atoms": 1.22, "density_g_per_cm3": 4.25, "volume_Å3_per_atom": 24.77, "magnetic_order": "none", "formation_energy_with_spin_orbit_eV_per_atom": -0.435, "band_gap_with_spin_orbit_eV": 0.0, "states_at_fermi_level_with_spin_orbit_per_eV_per_atom": 0.52, "dimensions_of_bonding": 3, "is_polar": false, "nearest_neighbours_Å": {"Mg–Pt": 2.66, "Sr–Pt": 3.15}, "neighbours": {"Sr": "1 Pt at 3.15 Å and 12 Mg at 3.57 to 3.90 Å", "Mg1": "2 Pt at 2.66 Å (180° apart), 8 Mg (4 at 3.09 and 4 at 3.16 Å) and 2 Sr at 3.90 Å", "Mg2": "2 Pt at 2.79 Å, 8 Mg (2 at 3.00, 4 at 3.09 and 2 at 3.43 Å) and 2 Sr at 3.61 Å [distorted cuboctahedron]", "Mg3": "2 Pt at 2.77 Å, 6 Mg at 3.00 to 3.58 Å and 4 Sr (2 at 3.57 and 2 at 3.69 Å)", "Pt": "8 Mg (2 at 2.66, 4 at 2.77 and 2 at 2.79 Å) and 1 Sr at 3.15 Å"}, "lowest_mixture_of_other_formulas": [{"formula": "Mg3Pt", "space_group": "P6_3cm", "share_of_atoms": 0.444, "formation_energy_eV_per_atom": -0.62, "structure_is_from": "the Materials Project"}, {"formula": "SrMg2", "space_group": "P6_3/mmc", "share_of_atoms": 0.333, "formation_energy_eV_per_atom": -0.111, "structure_is_from": "the Materials Project"}, {"formula": "SrMg2Pt", "space_group": "Cmcm", "share_of_atoms": 0.222, "formation_energy_eV_per_atom": -0.644, "structure_is_by_analogy": true}], "energy_above_that_mixture_meV_per_atom": 8}, "structure": {"cell": {"a": 8.841, "b": 4.289, "c": 7.839}, "sites": [["Sr", "2e", 0.25, 0, 0.4104], ["Mg", "2a", 0, 0, 0], ["Mg", "2f", 0.25, 0.5, 0.0393], ["Mg", "4j", 0.0708, 0.5, 0.7142], ["Pt", "2e", 0.25, 0, 0.8121]], "relaxed_in": "r²SCAN", "before_relaxation": {"source": "a calculated one from the Alexandria database", "space_group": "Pmma", "cell": {"a": 9.008, "b": 4.222, "c": 7.863}, "sites": [["Sr", "2e", 0.25, 0, 0.4083], ["Mg", "2a", 0, 0, 0], ["Mg", "2f", 0.25, 0.5, 0.0405], ["Mg", "4j", 0.0683, 0.5, 0.7093], ["Pt", "2e", 0.25, 0, 0.8124]]}}, "notes_on_the_results": {"notes": ["The relaxed crystal is itself among the listed phases, one from Alexandria.", "No moments survive from a start with parallel spins."]}, "run_times": {"relaxation_and_ground_state": ["The learned potential PET-MAD, first guess at the structure, which DFT may not use (12 atoms): 17 s on 4 vCPUs (AMD EPYC).", "Our DFT code, r²SCAN single point, 3 runs (12 atoms): from 14 s (108 k-points, light settings) to 29 s (32 k-points, spin-polarised) on 4 vCPUs (AMD EPYC), summing to 66 s.", "Our DFT code, r²SCAN single point (12 atoms, 320 k-points): 10 s on 16 vCPUs (AMD EPYC).", "Our DFT code, r²SCAN relaxation (12 atoms, 144 k-points, 5 steps): 13 s on 16 vCPUs (AMD EPYC).", "Our DFT code, r²SCAN single point with band energies (12 atoms, 168 k-points, bands at 156 k-points): 12 s on 16 vCPUs (AMD EPYC).", "Our DFT code, r²SCAN single point with density of states (12 atoms, 72 k-points, 576-point k-mesh for the density of states): 14 s on 16 vCPUs (AMD EPYC).", "Our DFT code, r²SCAN+SOC single point with density of states (12 atoms, 72 k-points, 576-point k-mesh for the density of states): 36 s on 16 vCPUs (AMD EPYC).", "Together these used 28 vCPU-minutes."]}}